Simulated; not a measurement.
{"formula": "Ca2InSn5", "space_group": "Pbam", "property": "plasma frequency and Fermi velocity", "method": {"name": "r²SCAN", "program": "The DFT code and BoltzTraP2 26.3.1", "known_error": "In our tests on 28 metals, its plasma frequencies missed the measured ones by 13% in the median and were mostly too high, most of all in the magnets Fe and FeSn, at 1.7 and 2.6 times the measured."}, "notes": ["BoltzTraP2 interpolated the bands from 4102 irreducible k-points. The sums over the Fermi surface are at 300 K, without spin–orbit coupling. The plasma frequency is Drude's, unscreened. All electrons are taken to have one mean free path λ, which isn't calculated. Correlations that make electrons heavier are left out.", "The remaining notes are on the crystal's structure and ground state.", "r²SCAN puts grey tin, the reference for Sn, about 0.1 eV per atom too far below white tin, the metal (against the real difference in Mehl et al., arXiv:2010.07168). So a metal's formation energy can be about 0.1 eV too high for each Sn atom, as our fit to measured intermetallics also finds, with a wide scatter. That changes its energy above the hull only where elemental Sn is a competing phase."], "structure": {"cell": {"a": 6.711, "b": 13.352, "c": 4.728}, "sites": [["Ca", "4g", 0.2416, 0.3727, 0], ["In", "2b", 0, 0, 0.5], ["Sn", "2d", 0, 0.5, 0.5], ["Sn", "4g", 0.242, 0.123, 0], ["Sn", "4h", 0.0092, 0.7498, 0.5]], "relaxed_in": "r²SCAN", "starting_structure": "a calculated one from the Alexandria database"}, "values": {"plasma_frequency_eV": 5.8, "rms_fermi_velocity_1e5_m_per_s": 9.12, "resistivity_times_mean_free_path_1e-16_ohm_m2": 14.4, "lowest_plasma_frequency_eV": 5.61, "highest_plasma_frequency_eV": 6.02, "resistivity_times_mean_free_path_along_best_axis_1e-16_ohm_m2": 13.4, "resistivity_times_mean_free_path_along_worst_axis_1e-16_ohm_m2": 15.3}, "ground_state": {"method": "r²SCAN", "program": "dft", "energy_above_hull_meV_per_atom": 49, "magnetic_order": "none"}, "notes_on_the_results": {"notes": ["The plasma frequency is 6.02 eV along b, 5.75 along c and 5.61 along a, with a root mean square of 5.80. On their own k-mesh, these sums have 0.41 states per eV and atom at the Fermi level.", "The resistivity times λ is 13.4 × 10⁻¹⁶ Ω m² along b, 14.5 along c and 15.3 along a, with a harmonic mean of 14.4."]}, "run_times": {"this_property": ["r²SCAN single point with band energies, 13 runs (16 atoms, 126 k-points): from 16 s (bands at 42 k-points) to 1.9 min (bands at 1,540 k-points) on 16 vCPUs (AMD EPYC), summing to 13 min.", "BoltzTraP2, band interpolation and Boltzmann transport, 5 runs (16 atoms, 8 bands): from 3 s (42 irreducible k-points) to 18 s (1,540 irreducible k-points) on 4 vCPUs (Intel Xeon), summing to 42 s.", "BoltzTraP2, band interpolation and Boltzmann transport (16 atoms, 8 bands, 4,102 irreducible k-points): 59 s on 32 vCPUs (AMD EPYC).", "Together these used 3.9 vCPU-hours."]}}